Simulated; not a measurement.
{"material": "amorphous SiO₂/largely crystalline HfO₂ with an oxide layer of 75% Mg and 25% B", "family": "dipole layers between amorphous silica and largely crystalline hafnia", "design": {"dopant": "Mg", "codopant": "B", "share": 25}, "added_cations_1e14_per_cm2": {"B": 1.81, "Mg": 5.44}, "method": "Learned potentials made this structure. NEP89 quenched the two films, and PET-MAD relaxed them, and then, with every mass set to 25 u, melted the middle of the stack at 5000 K, held it at 3200 K for 4.5 ps, cooled it to 1400 K in 9 ps and then to 100 K, and relaxed it. r²SCAN at 500 eV (PAW, Γ point, dipole correction) then relaxed it for up to 12 steps, towards 0.12 eV/Å. Atoms tagged 0 stayed where the potentials put them, and those tagged 2 moved as one body. The undoped stacks' and crystalline oxides' values were calculated beforehand in the DFT code, with the same PAW files. A threshold shift is the vacuum step of a blank, which is the same stack with a layer of HfO₂, less this stack's.", "check_against_measurements": "This method missed its check: for six elements, differences between mean shifts were 0.32 V off, where 0.25 was allowed and predicting no change gives 0.44. That supports a large change's direction, and not its size. The other quantities are unchecked.", "limits": "There is no silicon channel, gate metal or fixed charge, and the layer was put at the interface by hand. The potentials have no explicit long-range electrostatics. PET-MAD's energies favour large dipoles more than r²SCAN's do, so it probably exaggerates differences between layers. The slab's free faces can set its gap. The melt's height is fixed by an assumed volume for each oxide, which the added thickness mostly repeats.", "note": "This is one small glass. Its step scatters from glass to glass by 0.6 to 1.2 V, depending on the layer, so only the mean of many is a prediction. A state's shares are as the DFT code divides it among the atoms, and another division would give other shares.", "zero_of_the_shifts": "The blank only adds HfO₂ to HfO₂, which should shift nothing, yet its vacuum step lies 0.26 ± 0.05 V from that of the stack with no layer, for an unknown cause. So the zero of these shifts is unsure by about that much, and those from the blank were mostly more negative than the measured ones. This layer's mean shift is negative from the blank and positive from the stack with no layer, so the calculation doesn't show which way it moves a threshold.", "threshold_shift_of_all_cells_V": {"mean": -0.248, "standard_error": 0.075, "cells": 127, "mean_from_the_stack_with_no_layer": 0.017}, "r2SCAN": {"vacuum_step_hafnia_less_silica_eV": -1.003, "slab_gap_eV": 3.506, "highest_filled_state_shares": {"O": 0.92, "Si": 0.0, "Hf": 0.07, "Mg": 0.0, "B": 0.0}, "lowest_empty_state_shares": {"O": 0.49, "Si": 0.02, "Hf": 0.45, "Mg": 0.04, "B": 0.0}, "threshold_shift_V": -0.088, "largest_force_left_eV_per_angstrom": 0.088, "dopants": {"B": {"effective_coordination_number": 3.43, "oxygen_bond_angstrom": 1.421, "share_of_its_oxygens_on_Si": 0.14, "share_of_its_oxygens_on_Hf": 0.86}, "Mg": {"effective_coordination_number": 4.09, "oxygen_bond_angstrom": 2.027, "share_of_its_oxygens_on_Si": 0.25, "share_of_its_oxygens_on_Hf": 0.79}}, "Si_O_Si_bridges": 41, "oxygens_on_one_Si": 14, "O_O_bonds": 0}, "structure_from_the_learned_potentials": {"cell_angstrom": [10.5, 10.5, 28.0], "elements": "O O O Si O O Si Si O O O O O O Si O O Si Si O O O Si O O Si Si Si Si O O O Si Si O O O O O O O O O Si O Si O O O O O O Si Si Si O Si O Si O Si O O Si O Si Si O O O O O O O Hf Hf O O O Hf O O O Hf O Hf Hf O O O O Hf O Hf O O Hf O Hf O Hf O O Hf O Hf O O O O O O Hf O O O O Hf Hf Hf O O O O O Hf O Hf O O O Hf Hf Hf O O Hf O Hf O O O O O Mg B Mg O O O Mg Mg Mg O Mg O O B O O O", "tags": "01010100010011000111100111110000001010000111001100110011100000001111001121211112211112222111111121111222212212222111221122211112121121122122112111111111111111111", "positions_angstrom": [[1.491, 1.993, 8.666], [1.174, 2.464, 15.558], [9.067, 2.102, 5.16], [3.967, 10.42, 13.805], [9.126, 8.83, 7.318], [4.604, 3.566, 17.776], [10.117, 4.784, 8.042], [3.852, 3.66, 6.329], [1.049, 8.034, 7.384], [5.368, 8.419, 10.032], [8.272, 7.332, 5.317], [5.706, 0.946, 7.887], [7.266, 2.074, 9.659], [0.247, 10.149, 8.849], [5.2, 6.271, 6.944], [8.322, 10.027, 5.122], [3.523, 3.583, 7.889], [0.594, 1.023, 9.609], [9.92, 7.091, 13.366], [9.656, 8.626, 13.217], [7.853, 7.275, 10.162], [2.605, 4.09, 5.417], [10.39, 8.672, 8.32], [1.438, 0.665, 10.957], [9.834, 6.38, 11.887], [8.393, 2.23, 10.822], [6.969, 8.689, 10.396], [2.282, 5.809, 13.649], [1.323, 4.971, 5.791], [8.034, 4.657, 5.514], [4.728, 7.453, 5.938], [4.507, 6.543, 8.391], [7.152, 0.854, 8.638], [3.943, 8.838, 6.234], [2.912, 7.822, 10.12], [4.949, 4.838, 6.239], [9.828, 5.172, 9.616], [9.481, 3.463, 7.338], [6.614, 1.457, 5.441], [8.233, 0.871, 7.419], [0.058, 4.29, 5.052], [7.382, 9.918, 9.396], [2.531, 2.353, 12.767], [4.102, 7.973, 9.062], [1.112, 4.947, 7.419], [1.286, 8.006, 5.772], [8.004, 1.344, 12.14], [2.075, 4.306, 9.967], [4.82, 10.1, 5.807], [6.773, 6.34, 7.205], [9.775, 1.796, 10.116], [10.338, 7.692, 9.632], [9.26, 3.594, 5.72], [5.319, 1.043, 6.297], [2.665, 3.068, 9.188], [0.889, 6.637, 14.166], [2.314, 2.728, 14.341], [9.29, 6.03, 7.402], [9.034, 8.709, 5.693], [0.013, 8.662, 5.044], [8.076, 6.075, 6.321], [2.578, 8.879, 5.383], [1.52, 6.485, 5.294], [8.101, 0.973, 5.796], [7.154, 9.122, 11.917], [2.792, 1.341, 11.522], [9.328, 6.599, 10.328], [3.592, 0.018, 12.163], [3.565, 8.89, 7.812], [4.25, 2.17, 5.901], [1.604, 4.33, 13.926], [8.299, 3.691, 11.495], [6.879, 5.411, 22.25], [2.863, 0.737, 14.674], [4.167, 5.648, 22.35], [4.13, 10.16, 18.294], [2.921, 1.084, 17.602], [0.684, 10.119, 19.132], [1.581, 4.974, 16.639], [4.283, 1.745, 22.389], [8.191, 0.296, 22.392], [7.555, 1.356, 14.646], [7.698, 5.926, 17.494], [9.36, 10.409, 18.558], [7.537, 9.065, 15.026], [6.948, 7.338, 21.564], [1.385, 3.604, 20.781], [5.245, 7.361, 22.783], [10.464, 3.528, 22.369], [3.656, 5.999, 14.521], [3.885, 8.778, 13.961], [8.213, 10.092, 13.4], [5.499, 0.365, 14.0], [7.676, 3.23, 13.343], [8.372, 1.156, 19.954], [2.088, 6.816, 19.208], [9.541, 9.118, 22.185], [5.668, 1.353, 16.156], [8.088, 7.488, 16.178], [3.395, 9.721, 20.097], [6.365, 2.37, 17.782], [8.007, 8.096, 22.956], [8.294, 6.221, 20.419], [9.157, 5.148, 21.944], [5.674, 1.995, 20.956], [2.744, 3.107, 17.22], [2.697, 2.155, 21.308], [4.877, 5.435, 20.535], [6.094, 6.675, 15.594], [2.313, 5.061, 21.787], [2.962, 0.037, 22.549], [8.466, 9.052, 20.475], [6.369, 3.917, 20.802], [3.551, 3.346, 15.251], [2.492, 8.714, 16.626], [2.331, 3.924, 18.992], [10.24, 6.808, 22.43], [4.156, 8.975, 22.019], [10.441, 4.948, 15.493], [5.384, 4.669, 14.971], [4.614, 3.695, 22.864], [5.475, 0.056, 22.51], [8.002, 3.335, 21.848], [3.747, 6.443, 17.194], [8.092, 1.286, 17.254], [9.476, 1.668, 15.63], [7.133, 3.743, 19.044], [9.368, 1.84, 21.726], [9.319, 3.515, 14.5], [0.189, 0.39, 22.337], [2.564, 6.452, 12.223], [4.4, 7.713, 15.779], [6.811, 0.155, 20.884], [1.72, 6.972, 17.333], [9.861, 0.53, 14.158], [2.86, 7.388, 22.245], [1.67, 0.259, 20.816], [9.028, 6.382, 14.576], [1.276, 6.866, 21.038], [5.781, 8.809, 20.616], [0.354, 1.937, 20.268], [0.041, 5.191, 20.266], [0.818, 8.834, 21.152], [5.779, 0.627, 18.788], [3.854, 5.307, 18.838], [7.89, 4.672, 16.981], [1.986, 6.104, 10.39], [5.778, 2.751, 14.14], [3.512, 2.124, 10.298], [5.213, 9.108, 16.959], [9.248, 5.74, 18.77], [3.453, 8.288, 11.972], [1.726, 0.078, 16.214], [6.618, 4.929, 13.542], [6.892, 10.21, 16.556], [8.277, 8.948, 17.552], [6.909, 3.96, 16.321], [6.036, 1.482, 14.779], [10.183, 6.772, 16.926], [10.432, 0.42, 16.854], [9.213, 4.212, 17.034]]}, "structure_after_r2SCAN": {"cell_angstrom": [10.5, 10.5, 28.0], "elements": "O O O Si O O Si Si O O O O O O Si O O Si Si O O O Si O O Si Si Si Si O O O Si Si O O O O O O O O O Si O Si O O O O O O Si Si Si O Si O Si O Si O O Si O Si Si O O O O O O O Hf Hf O O O Hf O O O Hf O Hf Hf O O O O Hf O Hf O O Hf O Hf O Hf O O Hf O Hf O O O O O O Hf O O O O Hf Hf Hf O O O O O Hf O Hf O O O Hf Hf Hf O O Hf O Hf O O O O O Mg B Mg O O O Mg Mg Mg O Mg O O B O O O", "tags": "01010100010011000111100111110000001010000111001100110011100000001111001121211112211112222111111121111222212212222111221122211112121121122122112111111111111111111", "positions_angstrom": [[1.491, 1.993, 8.666], [1.065, 2.513, 15.461], [9.067, 2.102, 5.16], [3.844, 10.424, 13.743], [9.126, 8.83, 7.318], [4.428, 3.607, 17.619], [10.117, 4.784, 8.042], [3.852, 3.66, 6.329], [1.049, 8.034, 7.384], [5.414, 8.454, 9.935], [8.272, 7.332, 5.317], [5.706, 0.946, 7.887], [7.221, 2.109, 9.617], [0.228, 10.157, 8.835], [5.2, 6.271, 6.944], [8.322, 10.027, 5.122], [3.523, 3.583, 7.889], [0.545, 1.048, 9.571], [9.856, 7.151, 13.326], [9.681, 8.694, 13.154], [7.855, 7.281, 10.09], [2.605, 4.09, 5.417], [10.39, 8.672, 8.32], [1.336, 0.696, 10.945], [9.766, 6.404, 11.873], [8.366, 2.275, 10.754], [6.986, 8.693, 10.354], [2.149, 5.835, 13.581], [1.323, 4.971, 5.791], [8.034, 4.657, 5.514], [4.728, 7.453, 5.938], [4.507, 6.543, 8.391], [7.152, 0.854, 8.638], [3.943, 8.838, 6.234], [2.928, 7.833, 10.098], [4.949, 4.838, 6.239], [9.854, 5.182, 9.614], [9.481, 3.463, 7.338], [6.614, 1.457, 5.441], [8.233, 0.871, 7.419], [0.058, 4.29, 5.052], [7.434, 9.942, 9.399], [2.439, 2.384, 12.692], [4.124, 7.983, 9.052], [1.112, 4.947, 7.419], [1.286, 8.006, 5.772], [8.018, 1.366, 12.057], [2.088, 4.303, 9.963], [4.82, 10.1, 5.807], [6.773, 6.34, 7.205], [9.733, 1.864, 10.01], [10.355, 7.69, 9.632], [9.26, 3.594, 5.72], [5.319, 1.043, 6.297], [2.663, 3.064, 9.179], [0.803, 6.689, 14.164], [2.181, 2.8, 14.239], [9.29, 6.03, 7.402], [9.034, 8.709, 5.693], [0.013, 8.662, 5.044], [8.076, 6.075, 6.321], [2.578, 8.879, 5.383], [1.52, 6.485, 5.294], [8.101, 0.973, 5.796], [7.174, 9.101, 11.876], [2.711, 1.346, 11.479], [9.316, 6.606, 10.308], [3.469, 0.006, 12.104], [3.565, 8.89, 7.812], [4.25, 2.17, 5.901], [1.459, 4.364, 13.819], [8.232, 3.738, 11.411], [6.653, 5.341, 22.108], [2.746, 0.737, 14.598], [3.94, 5.578, 22.207], [3.84, 10.073, 18.106], [2.744, 1.114, 17.495], [0.499, 10.007, 18.98], [1.456, 5.032, 16.539], [4.057, 1.676, 22.247], [7.964, 0.227, 22.249], [7.431, 1.396, 14.522], [7.565, 5.873, 17.352], [9.18, 10.416, 18.444], [7.456, 9.085, 14.909], [6.722, 7.269, 21.421], [1.158, 3.534, 20.638], [5.019, 7.291, 22.64], [10.238, 3.459, 22.227], [3.55, 5.997, 14.396], [3.725, 8.784, 13.902], [8.196, 10.131, 13.335], [5.381, 0.364, 13.871], [7.567, 3.278, 13.24], [8.132, 1.112, 19.827], [1.902, 6.758, 19.076], [9.315, 9.049, 22.042], [5.51, 1.374, 15.994], [7.923, 7.486, 16.073], [3.176, 9.669, 19.946], [6.12, 2.306, 17.679], [7.781, 8.027, 22.814], [8.068, 6.151, 20.276], [8.931, 5.078, 21.801], [5.448, 1.925, 20.814], [2.569, 3.11, 17.102], [2.471, 2.085, 21.165], [4.651, 5.365, 20.392], [5.971, 6.678, 15.495], [2.086, 4.991, 21.644], [2.735, -0.032, 22.406], [8.24, 8.982, 20.332], [6.142, 3.847, 20.659], [3.428, 3.384, 15.134], [2.388, 8.841, 16.655], [2.14, 3.88, 18.874], [10.014, 6.738, 22.287], [3.93, 8.905, 21.877], [10.306, 4.989, 15.432], [5.26, 4.634, 14.87], [4.388, 3.626, 22.722], [5.248, -0.014, 22.367], [7.776, 3.265, 21.706], [3.576, 6.502, 17.078], [7.88, 1.265, 17.149], [9.273, 1.756, 15.592], [6.926, 3.677, 18.911], [9.142, 1.77, 21.584], [9.199, 3.569, 14.396], [-0.037, 0.321, 22.194], [2.358, 6.504, 12.157], [4.297, 7.704, 15.67], [6.584, 0.085, 20.741], [1.562, 7.05, 17.227], [9.791, 0.573, 14.182], [2.634, 7.319, 22.103], [1.444, 0.189, 20.674], [8.917, 6.447, 14.488], [1.05, 6.796, 20.895], [5.555, 8.74, 20.474], [0.119, 1.863, 20.106], [-0.175, 5.125, 20.127], [0.592, 8.765, 21.01], [5.512, 0.566, 18.622], [3.634, 5.308, 18.698], [7.747, 4.611, 16.863], [1.956, 6.121, 10.294], [5.642, 2.759, 13.974], [3.489, 2.091, 10.271], [5.091, 9.104, 16.81], [9.067, 5.702, 18.647], [3.211, 8.329, 11.966], [1.531, 0.173, 16.09], [6.506, 4.955, 13.453], [6.724, 10.2, 16.436], [8.134, 8.945, 17.434], [6.774, 3.912, 16.187], [5.899, 1.499, 14.629], [10.03, 6.764, 16.84], [10.28, 0.571, 16.829], [9.078, 4.144, 16.931]]}, "run_times": ["melt and quench of 2 cells with the learned potential PET-MAD, 64 runs (161 atoms): 2,740 to 5,607 s each on 4 vCPUs (AMD EPYC, Intel Xeon).", "r²SCAN relaxation, 128 runs (161 atoms): 110 to 922 s each on 16 vCPUs (AMD EPYC, Intel Xeon).", "HSE06 single point, 4 runs (161 atoms): 529 to 701 s each on 16 vCPUs (AMD EPYC, Intel Xeon)."]}